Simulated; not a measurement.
{"series": "dissociative adsorption, as the face changes (reaction: SiH₂Cl₂(g) → SiH₂Cl* + Cl*; crystal: Si; cover of the other sites: H)", "what_changes": "the face", "about": "These values are gathered from the members' own records, and the series may have further members that aren't given here. A pair of members is compared in the methods that have both. The methods disagree on it if two put it in opposite orders, each by more than any stated margin, and it's otherwise too close to tell if one is within that margin. Signs are counted likewise. A percentage is null where the mean size is within the margin. Agreement between methods doesn't show that they're right.", "quantities": [{"quantity": "the barrier from the lowest earlier minimum on the surface to the saddle, in eV"}, {"quantity": "the largest rise on the whole way from the reactants to the products, any desorption included, in eV"}, {"quantity": "the saddle's energy from the gas, in eV"}, {"quantity": "the adsorption energy, in eV", "methods_and_checks": [{"for": ["(001)-2×1 with rebonded SB steps, at two neighbouring rebonded atoms at a step's foot (bare Si and bare Si)", "(001)-2×1 with unrebonded SB steps, at two neighbouring atoms of a step's edge (bare Si and bare Si)", "(111), at two neighbouring top atoms (bare Si and bare Si)"], "about": "Plane-wave PAW DFT on slabs in the DFT code, with no zero-point terms. A learned potential proposed the structures, r²SCAN+rVV10 converged them, and any other method is a single point on those. This sort of step missed our check against measurements. Against 3 measured activation energies of hydrides' and HCl's sticking on Si(001) and Ge(001), with zero-point terms added and the lowest of our mechanisms for each, r²SCAN+rVV10 was off by 0.33 eV on average (98% of their mean size), and too low in each. On the same structures the error was 0.26 eV (77%) in HSE06-D3(BJ), 0.21 eV (62%) in rev-vdW-DF2, 0.19 eV (57%) in RPBE. An apparent activation energy of sticking is only a rough measure of the saddle's energy from the gas. RPBE has no dispersion term, so can put a state that dispersion binds, as it does a large adsorbed molecule, far too high. The methods' agreement is therefore also counted without it."}, {"for": ["(001)-2×1, at the two atoms of one dimer (bare Si and bare Si)", "(110), at two bonded surface atoms (bare Si and bare Si)"], "about": "Plane-wave PAW DFT on slabs in the DFT code, with no zero-point terms. A learned potential proposed the structures, r²SCAN+rVV10 converged them, and any other method is a single point on those. This sort of step missed our check against measurements. Against 3 measured activation energies of hydrides' and HCl's sticking on Si(001) and Ge(001), with zero-point terms added and the lowest of our mechanisms for each, r²SCAN+rVV10 was off by 0.33 eV on average (98% of their mean size), and too low in each. On the same structures the error was 0.26 eV (77%) in HSE06-D3(BJ), 0.21 eV (62%) in rev-vdW-DF2, 0.19 eV (57%) in RPBE. An apparent activation energy of sticking is only a rough measure of the saddle's energy from the gas. RPBE has no dispersion term, so can put a state that dispersion binds, as it does a large adsorbed molecule, far too high. The methods' agreement is therefore also counted without it. A value “on a cluster” is a hybrid's on the slab, corrected to the named method on a cluster that is cut from it, and so isn't independent of that hybrid's."}], "members": [{"member": "(001)-2×1 with rebonded SB steps, at two neighbouring rebonded atoms at a step's foot (bare Si and bare Si)", "note": "Its own record lists a doubt.", "r²SCAN+rVV10": -0.35, "HSE06-D3(BJ)": -0.52, "rev-vdW-DF2": -0.38, "RPBE": 0.18}, {"member": "(001)-2×1 with unrebonded SB steps, at two neighbouring atoms of a step's edge (bare Si and bare Si)", "note": "Its own record lists a doubt.", "r²SCAN+rVV10": -0.35, "HSE06-D3(BJ)": -0.53, "rev-vdW-DF2": -0.35, "RPBE": 0.26}, {"member": "(001)-2×1, at the two atoms of one dimer (bare Si and bare Si)", "r²SCAN+rVV10": -0.39, "CCSD(T) on a cluster": -0.4, "HSE06-D3(BJ)": -0.54, "rev-vdW-DF2": -0.4, "RPBE": 0.12, "ωB97M-V on a cluster": -0.53}, {"member": "(110), at two bonded surface atoms (bare Si and bare Si)", "r²SCAN+rVV10": -0.39, "CCSD(T) on a cluster": -0.39, "HSE06-D3(BJ)": -0.52, "rev-vdW-DF2": -0.39, "RPBE": 0.22, "ωB97M-V on a cluster": -0.5}, {"member": "(111), at two neighbouring top atoms (bare Si and bare Si)", "r²SCAN+rVV10": -0.32, "HSE06-D3(BJ)": -0.49, "rev-vdW-DF2": -0.35, "RPBE": 0.18}], "agreement": {"margin": 0.03, "all methods but RPBE and CCSD(T) on a cluster and ωB97M-V on a cluster": {"on_each_member's_sign": {"agree": 5, "disagree": 0}, "on_each_pair's_order": {"agree": 1, "disagree": 0, "too_close_to_tell": 9}}, "all methods": {"on_each_member's_sign": {"agree": 0, "disagree": 5}, "on_each_pair's_order": {"agree": 1, "disagree": 3, "too_close_to_tell": 6}}, "HSE06-D3(BJ) against r²SCAN+rVV10": {"on_each_member's_sign": {"agree": 5, "disagree": 0}, "on_each_pair's_order": {"agree": 1, "disagree": 0, "too_close_to_tell": 9}, "mean_difference": -0.16, "mean_absolute_difference_as_percent_of_the_mean_size": 44.4, "mean_absolute_difference_in_changes_between_members_as_percent_of_their_mean_size": 66.7}, "rev-vdW-DF2 against r²SCAN+rVV10": {"on_each_member's_sign": {"agree": 5, "disagree": 0}, "on_each_pair's_order": {"agree": 4, "disagree": 0, "too_close_to_tell": 6}, "mean_difference": -0.014, "mean_absolute_difference_as_percent_of_the_mean_size": 3.9, "mean_absolute_difference_in_changes_between_members_as_percent_of_their_mean_size": 50.0}, "RPBE against r²SCAN+rVV10": {"on_each_member's_sign": {"agree": 0, "disagree": 5}, "on_each_pair's_order": {"agree": 4, "disagree": 2, "too_close_to_tell": 4}, "mean_difference": 0.552, "mean_absolute_difference_as_percent_of_the_mean_size": 153.3, "mean_absolute_difference_in_changes_between_members_as_percent_of_their_mean_size": 177.8}, "CCSD(T) on a cluster against r²SCAN+rVV10": {"on_each_member's_sign": {"agree": 2, "disagree": 0}, "on_each_pair's_order": {"agree": 0, "disagree": 0, "too_close_to_tell": 1}, "mean_difference": -0.005, "mean_absolute_difference_as_percent_of_the_mean_size": 1.3, "mean_absolute_difference_in_changes_between_members_as_percent_of_their_mean_size": null}, "ωB97M-V on a cluster against r²SCAN+rVV10": {"on_each_member's_sign": {"agree": 2, "disagree": 0}, "on_each_pair's_order": {"agree": 0, "disagree": 0, "too_close_to_tell": 1}, "mean_difference": -0.125, "mean_absolute_difference_as_percent_of_the_mean_size": 32.1, "mean_absolute_difference_in_changes_between_members_as_percent_of_their_mean_size": null}}}, {"quantity": "the reaction energy, in eV", "methods_and_checks": [{"for": ["(001)-2×1 with rebonded SB steps, at two neighbouring rebonded atoms at a step's foot (bare Si and bare Si)", "(001)-2×1 with unrebonded SB steps, at two neighbouring atoms of a step's edge (bare Si and bare Si)", "(111), at two neighbouring top atoms (bare Si and bare Si)"], "about": "Plane-wave PAW DFT on slabs in the DFT code, with no zero-point terms. A learned potential proposed the structures, r²SCAN+rVV10 converged them, and any other method is a single point on those. This sort of step missed our check against measurements. Against 3 measured activation energies of hydrides' and HCl's sticking on Si(001) and Ge(001), with zero-point terms added and the lowest of our mechanisms for each, r²SCAN+rVV10 was off by 0.33 eV on average (98% of their mean size), and too low in each. On the same structures the error was 0.26 eV (77%) in HSE06-D3(BJ), 0.21 eV (62%) in rev-vdW-DF2, 0.19 eV (57%) in RPBE. An apparent activation energy of sticking is only a rough measure of the saddle's energy from the gas. RPBE has no dispersion term, so can put a state that dispersion binds, as it does a large adsorbed molecule, far too high. The methods' agreement is therefore also counted without it."}, {"for": ["(001)-2×1, at the two atoms of one dimer (bare Si and bare Si)", "(110), at two bonded surface atoms (bare Si and bare Si)"], "about": "Plane-wave PAW DFT on slabs in the DFT code, with no zero-point terms. A learned potential proposed the structures, r²SCAN+rVV10 converged them, and any other method is a single point on those. This sort of step missed our check against measurements. Against 3 measured activation energies of hydrides' and HCl's sticking on Si(001) and Ge(001), with zero-point terms added and the lowest of our mechanisms for each, r²SCAN+rVV10 was off by 0.33 eV on average (98% of their mean size), and too low in each. On the same structures the error was 0.26 eV (77%) in HSE06-D3(BJ), 0.21 eV (62%) in rev-vdW-DF2, 0.19 eV (57%) in RPBE. An apparent activation energy of sticking is only a rough measure of the saddle's energy from the gas. RPBE has no dispersion term, so can put a state that dispersion binds, as it does a large adsorbed molecule, far too high. The methods' agreement is therefore also counted without it. A value “on a cluster” is a hybrid's on the slab, corrected to the named method on a cluster that is cut from it, and so isn't independent of that hybrid's."}], "members": [{"member": "(001)-2×1 with rebonded SB steps, at two neighbouring rebonded atoms at a step's foot (bare Si and bare Si)", "note": "Its own record lists a doubt.", "r²SCAN+rVV10": -2.54, "HSE06-D3(BJ)": -2.75, "rev-vdW-DF2": -2.57, "RPBE": -1.94}, {"member": "(001)-2×1 with unrebonded SB steps, at two neighbouring atoms of a step's edge (bare Si and bare Si)", "note": "Its own record lists a doubt.", "r²SCAN+rVV10": -2.29, "HSE06-D3(BJ)": -2.54, "rev-vdW-DF2": -2.33, "RPBE": -1.38}, {"member": "(001)-2×1, at the two atoms of one dimer (bare Si and bare Si)", "r²SCAN+rVV10": -2.42, "CCSD(T) on a cluster": -2.43, "HSE06-D3(BJ)": -2.59, "rev-vdW-DF2": -2.25, "RPBE": -1.67, "ωB97M-V on a cluster": -2.5}, {"member": "(110), at two bonded surface atoms (bare Si and bare Si)", "r²SCAN+rVV10": -2.4, "HSE06-D3(BJ)": -2.57, "rev-vdW-DF2": -2.22, "RPBE": -1.44}, {"member": "(111), at two neighbouring top atoms (bare Si and bare Si)", "r²SCAN+rVV10": -2.52, "HSE06-D3(BJ)": -2.75, "rev-vdW-DF2": -2.58, "RPBE": -1.84}], "agreement": {"margin": 0.03, "all methods but RPBE and CCSD(T) on a cluster and ωB97M-V on a cluster": {"on_each_member's_sign": {"agree": 5, "disagree": 0}, "on_each_pair's_order": {"agree": 6, "disagree": 2, "too_close_to_tell": 2}}, "all methods": {"on_each_member's_sign": {"agree": 5, "disagree": 0}, "on_each_pair's_order": {"agree": 6, "disagree": 2, "too_close_to_tell": 2}}, "HSE06-D3(BJ) against r²SCAN+rVV10": {"on_each_member's_sign": {"agree": 5, "disagree": 0}, "on_each_pair's_order": {"agree": 7, "disagree": 0, "too_close_to_tell": 3}, "mean_difference": -0.206, "mean_absolute_difference_as_percent_of_the_mean_size": 8.5, "mean_absolute_difference_in_changes_between_members_as_percent_of_their_mean_size": 35.5}, "rev-vdW-DF2 against r²SCAN+rVV10": {"on_each_member's_sign": {"agree": 5, "disagree": 0}, "on_each_pair's_order": {"agree": 6, "disagree": 2, "too_close_to_tell": 2}, "mean_difference": 0.044, "mean_absolute_difference_as_percent_of_the_mean_size": 3.9, "mean_absolute_difference_in_changes_between_members_as_percent_of_their_mean_size": 111.3}, "RPBE against r²SCAN+rVV10": {"on_each_member's_sign": {"agree": 5, "disagree": 0}, "on_each_pair's_order": {"agree": 8, "disagree": 0, "too_close_to_tell": 2}, "mean_difference": 0.78, "mean_absolute_difference_as_percent_of_the_mean_size": 32.0, "mean_absolute_difference_in_changes_between_members_as_percent_of_their_mean_size": 153.2}}}]}